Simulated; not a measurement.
{"formula": "Sc2MgCo2", "space_group": "Immm", "property": "magnetic ordering temperature, exchange couplings and magnons", "method": {"name": "r²SCAN linear response, with a classical Monte Carlo", "program": "The DFT code and UppASD 6.0.2"}, "notes": ["The spins are turned slightly, with all the electrons free to relax, and the energy is mapped on E = −Σ J e·e over pairs of unit vectors, so a positive J favours parallel spins.", "The Curie–Weiss temperature is much rougher than an ordering temperature, and can have the wrong sign where couplings compete.", "A coupling's neighbours are the number of such pairs that an atom of its first site has, on average.", "The remaining notes are on the crystal's structure and ground state.", "r²SCAN puts the magnetic metals Cr, Fe and Co too low in energy beside many of their compounds, so one that has been made can seem unstable, most of all where that element is among its competing phases.", "r²SCAN can give a metal moments that are too large, or that the real one lacks, and can choose the wrong order."], "caution": "Some of these results are doubtful; see the notes after them.", "values": {"neel_temperature_K": 116, "mean_field_temperature_K": 422, "curie_weiss_temperature_K": 116, "model_keeps_the_order": true, "magnon_bandwidth_meV": 441, "fastest_magnon_speed_km_per_s": 69, "mean_spins_by_hirshfeld_partitioning_μB": {"Co": 0.93}, "chief_couplings": [{"pair": "Co–Co", "distance_Å": 2.19, "neighbours": 1, "spins": "parallel", "J_meV": 74.5}, {"pair": "Co–Co", "distance_Å": 3.23, "neighbours": 1, "spins": "opposed", "J_meV": 10.3}, {"pair": "Co–Co", "distance_Å": 4.15, "neighbours": 2, "spins": "opposed", "J_meV": -8.3}, {"pair": "Co–Co", "distance_Å": 4.34, "neighbours": 4, "spins": "half opposed", "J_meV": -6.1}, {"pair": "Co–Co", "distance_Å": 4.69, "neighbours": 2, "spins": "opposed", "J_meV": -5.4}, {"pair": "Co–Co", "distance_Å": 5.26, "neighbours": 1, "spins": "parallel", "J_meV": 5.0}, {"pair": "Co–Co", "distance_Å": 5.26, "neighbours": 1, "spins": "parallel", "J_meV": 3.4}]}, "structure": {"cell": {"a": 4.152, "b": 5.416, "c": 7.553}, "sites": [["Sc", "4i", 0, 0, 0.2925], ["Mg", "2b", 0, 0.5, 0.5], ["Co", "4g", 0, 0.2979, 0]], "relaxed_in": "r²SCAN", "starting_structure": "a calculated one from the Alexandria database"}, "ground_state": {"method": "r²SCAN", "program": "dft", "energy_above_hull_meV_per_atom": 137, "magnetic_order": "antiferromagnetic"}, "notes_on_the_results": {"notes": ["In this calculation it is a metal. The spins of Co are given the atoms' own moments, by Hirshfeld's partitioning, since the DFT code's figure for the moment that turns with each is much smaller, or of the other sign. The magnons depend on that choice, and are rough.", "All of one atom's couplings add up to: Co +111 meV. In such a sum each counts as positive where it favours this order. The model fades them out between 12 and 24 Å, and each sum is of the faded ones, though the chief couplings are given whole. In the model, parallel spins lie 40 meV per spin above this order, with the structure held.", "In the model this order is stable against every small turn, so no spiral, canting or other order lies lower.", "In one direction its order has next to no stiffness, since its layers or chains are hardly coupled or since couplings cancel, and a lone layer or chain of such spins never quite orders. So the Monte Carlo's figure is only an estimate: the temperature at which the order spreads across the finite sample that was simulated, or across one of its layers. Whether and where the real crystal orders would depend on its anisotropy and on quantum fluctuations, which are left out. Couplings that oppose this order cancel 31% of those that favour it. The Monte Carlo's figure is sensitive to errors in that share.", "The magnons are from linear spin-wave theory without anisotropy. The long waves' speed in the slowest direction couldn't be settled. The higher magnons would be broadened by the electrons' spin flips. The model holds these small moments at a fixed size, so its magnons may be far off.", "The response is on a k-mesh of 600 points, with a smearing of 0.1 eV.", "Moments this small change their size as they turn, which the model leaves out, so the temperatures may be wrong by a factor of two or more.", "A metal's distant couplings converge slowly. In our test on 142 metals of up to 16 atoms, by the force theorem, a k-mesh 1.5 times as fine, with the couplings faded out by 36 Å, changed the mean-field temperature by a median 1%. It changed those stiffnesses and magnon speeds that we would give as values by a median 3%, and one in ten by over 14%, and it reversed the order's stability against small turns in 9 of the metals.", "The remaining notes are on the crystal's structure and ground state.", "In its magnetic order, a distortion strains the crystal by up to 0.2%, which is averaged out in the structure that is given."]}, "run_times": {"this_property": ["r²SCAN single point (10 atoms, 96 k-points, spin-polarised, light settings): 16 s on 4 vCPUs (AMD EPYC).", "r²SCAN single point with exchange couplings (10 atoms, 600 k-points, spin-polarised): 8.8 min on 16 vCPUs (Intel Xeon).", "UppASD, classical Heisenberg Monte Carlo temperature scan with the model's ground state and spin waves (4 spins and 2,722 couplings per cell, supercells of some thousands of spins): 7.9 min on 4 vCPUs (AMD EPYC).", "Together these used 2.9 vCPU-hours."]}}